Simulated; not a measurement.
{"formula": "Hf3VSe8", "space_group": "R-3m", "property": "Bader charges", "method": {"name": "r²SCAN+rVV10, with Bader's analysis of the density", "program": "our DFT code", "known_error": "In our tests on over 100 crystals, our DFT code's and VASP's mean charges of an element differed by 0.01 e in the median, and by about 0.3 e at most, in perchlorates, where our DFT code's match a calculation with all the electrons."}, "notes": ["Sites are numbered by element in the order of the structure's list, and are given only where an element's atoms differ by 0.05 e or more.", "A Bader charge is not an oxidation state: in a salt it's usually smaller, and in an alloy it also counts how the atoms share the space.", "Our own script averages the atoms' charges, and gives any maximum of the density on a bond between two like atoms of a non-metal or metalloid to those atoms.", "Electrons between the atoms, as in an electride, count as an atom's unless the density has a maximum there.", "The values leave out spin–orbit coupling.", "The remaining notes are on the crystal's structure and ground state.", "Without a U, r²SCAN+rVV10 can turn an insulating sulfide or selenide with moments into a metal, as r²SCAN did GaV₄S₈ in our tests, though most such metals had no gap in HSE06 either.", "r²SCAN+rVV10 can give a metal moments that are too large, or that the real one lacks, and can choose the wrong order."], "caution": "The crystal's structure or ground state is in some doubt; see the notes after the results.", "values": {"mean_charges_e": {"Hf": 2.06, "V": 1.46, "Se": -0.95}, "charges_of_unlike_sites_e": {"Se1": -1.0, "Se2": -0.94}, "mean_basin_volumes_Å3": {"Hf": 12.9, "V": 10.3, "Se": 31.0}}, "structure": {"cell": {"a": 7.356, "c": 19.032}, "sites": [["Hf", "9d", 0.5, 0, 0.5], ["V", "3b", 0, 0, 0.5], ["Se", "6c", 0, 0, 0.2504], ["Se", "18h", 0.1612, 0.8388, 0.581]], "relaxed_in": "r²SCAN+rVV10", "starting_structure": "a calculated one from the Alexandria database"}, "ground_state": {"method": "r²SCAN+rVV10", "program": "our DFT code", "energy_above_hull_meV_per_atom": 51, "magnetic_order": "ferromagnetic", "kind_of_order_is_decided_in_this_method": false}, "notes_on_the_results": {"notes": ["The remaining notes are on the crystal's structure and ground state.", "The magnetic order is undecided, since the lowest states are too close to rank with confidence."]}, "run_times": {"this_property": ["Our DFT code, r²SCAN+rVV10 single point with Bader charges (12 atoms, 300 k-points, spin-polarised): 2.7 min on 16 vCPUs (Intel Xeon)."]}}